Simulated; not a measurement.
{"formula": "RuBe2", "space_group": "P6_3/mmc", "property": "orbital make-up of the electronic states", "method": {"name": "r²SCAN, with Löwdin's projections of the states", "program": "our DFT code", "known_error": "In our tests on 61 crystals, our DFT code and VASP agreed within 0.05 eV on a centre and 1 point on a share nine times in ten, but another choice of orbitals often changes a share by 10 to 60% of itself, and typically moves a centre by 0.1 eV, or by 0.3 for an early metal's d and 0.7 for a metal's p."}, "notes": ["Our DFT code projects the states on free atoms' orbitals, made orthogonal by Löwdin's method, and our own script averages over energy, so counts and shares are approximate.", "A shell's centre is the mean energy of the middle 80% of its filled states, over all its element's atoms, and its marks are the means around their 10% and 90% points. Its count includes its share of the bonds, so a formally empty shell has one too.", "Energies are from the Fermi level, and states are counted down to −12 eV. A shell may have gaps between its marks, so its centre is a mean and needn't be a level. Weight in a distant band can pull a mark far out, and the centre too.", "Densities of states are of both spins, and are converged to about 5%, except beside narrow peaks and in dips. Those at the Fermi level are averaged over about 0.1 eV, so beside a steep edge they take in its tail.", "The rest of the states lies in shells that aren't named, such as most elements' outer s, or in no orbital, as between the atoms. Most metals' empty p shells aren't projected on, so their neighbours' counts and shares take in part of that weight.", "The remaining notes are on the crystal's structure and ground state.", "A real form can lie above another if it is made at high pressure or temperature. DFT can also misrank two forms, as r²SCAN puts rutile above anatase, and hcp Co above bcc."], "caution": "The crystal's structure or ground state is in some doubt; see the notes after the results.", "structure": {"cell": {"a": 4.322, "c": 7.016}, "sites": [["Ru", "4f", "1/3", "2/3", 0.0617], ["Be", "2a", 0, 0, 0], ["Be", "6h", 0.8308, 0.6616, 0.25]], "relaxed_in": "r²SCAN", "starting_structure": "a calculated one from the Materials Project"}, "values": {"filled_shells": {"Ru 4d": {"electrons_per_atom": 7.1, "centre_eV": -3.19, "lower_mark_eV": -5.7, "upper_mark_eV": -0.6}}, "states_at_the_fermi_level_per_eV_per_atom": 0.61, "mean_states_per_eV_per_atom_in_ranges_from_the_fermi_level": {"−1.5 to 0 eV": 0.44, "−0.3 to 0 eV": 0.55, "0 to 0.3 eV": 0.66, "0 to 1.5 eV": 0.43}, "shares_at_the_fermi_level_percent": {"Ru 4d": 82, "the rest": 18}, "states_at_the_fermi_level_per_eV_per_atom_of_its_element": {"Ru 4d": 1.5}}, "ground_state": {"method": "r²SCAN", "program": "our DFT code", "energy_above_hull_meV_per_atom": 91, "magnetic_order": "ferromagnetic", "kind_of_order_is_decided_in_this_method": false}, "notes_on_the_results": {"notes": ["Within 1.5 eV of the Fermi level the density of states, per eV and atom and averaged over about 0.1 eV, is highest (0.71) at +0.25 eV. It stays above half of that from −1.13 to +0.72 eV. Within 1.5 eV of the Fermi level it is lowest (0.27) at +0.90 eV.", "The remaining notes are on the crystal's structure and ground state.", "The crystal lies 91 meV per atom above another structure of this formula, one from our own calculations in space group P-62m.", "The magnetic order is undecided, since the lowest states are too close to rank with confidence. DFT often gives a metal weak moments that the real one lacks, so this one's may not be real.", "The ground state leaves out spin–orbit coupling, which is strong on Ru, and can change or remove the moments, and with them the order and any gap."]}, "run_times": {"this_property": ["Our DFT code, r²SCAN single point with density of states (12 atoms, 500 k-points, 3,240-point k-mesh for the density of states, spin-polarised): 18 s on 16 vCPUs (AMD EPYC)."]}}